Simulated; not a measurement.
{"formula": "CoRuIr2O8", "space_group": "Cmmm", "property": "orbital make-up of the electronic states", "method": {"name": "r²SCAN+U (U = 2.3 eV on Co), with Löwdin's projections of the states", "program": "our DFT code", "known_error": "In our tests on eleven compounds of Cr to Ni, VASP's U, which acts on other orbitals than our DFT code's, gave the d states 1 to 9 points more of the valence edge, in one made the lowest empty state another band's, and moved the d states' centre up by up to 0.4 eV and the anion's p down by up to 0.6 in the five where those were compared, while another choice of orbitals often changes a share by 10 to 60% of itself."}, "notes": ["Our DFT code projects the states on free atoms' orbitals, made orthogonal by Löwdin's method, and our own script averages over energy, so counts and shares are approximate.", "A shell's centre is the mean energy of the middle 80% of its filled states, over all its element's atoms, and its marks are the means around their 10% and 90% points. Its count includes its share of the bonds, so a formally empty shell has one too.", "What a shell has below the lowest energy that is counted, as in the 2s bands of N, O and F, is left out, so its count can be short.", "Energies are from the Fermi level, and states are counted down to −12 eV. A shell may have gaps between its marks, so its centre is a mean and needn't be a level. Weight in a distant band can pull a mark far out, and the centre too.", "The U lowers the filled states of the shell that it acts on and raises the empty ones, so these figures depend on its size.", "Densities of states are of both spins, and are converged to about 5%, except beside narrow peaks and in dips. Those at the Fermi level are averaged over about 0.1 eV, so beside a steep edge they take in its tail.", "The rest of the states lies in shells that aren't named, such as most elements' outer s, or in no orbital, as between the atoms. Most metals' empty p shells aren't projected on, so their neighbours' counts and shares take in part of that weight.", "These states are calculated without spin–orbit coupling, which would split Ir 5d.", "The remaining notes are on the crystal's structure and ground state.", "The magnetic orders were compared without spin–orbit coupling, which is strong on Ru and Ir, and can change which is lowest.", "r²SCAN+U can choose the wrong magnetic order, or give one to a crystal that really has none."], "caution": "The crystal's structure or ground state is in some doubt; see the notes after the results.", "values": {"filled_shells": {"Co 3d": {"electrons_per_atom": 7.1, "centre_eV": -3.25, "lower_mark_eV": -6.3, "upper_mark_eV": -1.1}, "Ru 4d": {"electrons_per_atom": 5.8, "centre_eV": -3.8, "lower_mark_eV": -7.9, "upper_mark_eV": -0.6}, "Ir 5d": {"electrons_per_atom": 6.5, "centre_eV": -4.15, "lower_mark_eV": -7.9, "upper_mark_eV": -0.8}, "O 2p": {"electrons_per_atom": 4.9, "centre_eV": -4.77, "lower_mark_eV": -7.8, "upper_mark_eV": -1.6}}, "states_at_the_fermi_level_per_eV_per_atom": 0.14, "mean_states_per_eV_per_atom_in_ranges_from_the_fermi_level": {"−1.5 to 0 eV": 0.58, "−0.3 to 0 eV": 0.33, "0 to 0.3 eV": 0.35, "0 to 1.5 eV": 0.33}, "shares_at_the_fermi_level_percent": {"O 2p": 42, "Ir 5d": 30, "Ru 4d": 18, "Co 3d": 6, "the rest": 3}, "states_at_the_fermi_level_per_eV_per_atom_of_its_element": {"Co 3d": 0.11, "Ru 4d": 0.3, "Ir 5d": 0.25, "O 2p": 0.088}}, "structure": {"cell": {"a": 6.325, "b": 6.389, "c": 6.233}, "sites": [["Co", "2a", 0, 0, 0], ["Ru", "2d", 0, 0, 0.5], ["Ir", "4l", 0, 0.5, 0.2485], ["O", "4i", 0, 0.3088, 0], ["O", "4j", 0, 0.3076, 0.5], ["O", "8o", 0.1984, 0, 0.2603]], "relaxed_in": "r²SCAN+U (U = 2.3 eV on Co)", "starting_structure": "a calculated one from the Alexandria database"}, "ground_state": {"method": "r²SCAN+U", "program": "our DFT code", "energy_above_hull_meV_per_atom": 0, "magnetic_order": "antiferromagnetic"}, "notes_on_the_results": {"notes": ["Within 1.5 eV of the Fermi level the density of states, per eV and atom and averaged over about 0.1 eV, is highest (0.84) at −1.45 eV. It stays above half of that from −2.08 to −0.18 eV, which reaches beyond those 1.5 eV. Within 1.5 eV of the Fermi level it is lowest (0.001) at the upper end of that range.", "The remaining notes are on the crystal's structure and ground state.", "The electrons with a U may settle in several states, and this is the lowest that a search found in this cell.", "The crystal comes out as a metal with its U, which suits insulators: a U favours moments, and an order of charges or orbitals that would open a gap can be missed.", "Spin–orbit coupling takes the ground state's density of states at the Fermi level from 0.14 to 0.32 per eV per atom."]}, "run_times": {"this_property": ["Our DFT code, r²SCAN+U single point with density of states (24 atoms, 192 k-points, 1,350-point k-mesh for the density of states, spin-polarised): 4.3 min on 16 vCPUs (AMD EPYC)."]}}